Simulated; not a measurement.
{"formula": "Sc2Ir5SnSi2", "space_group": "P4/mbm", "property": "relaxed structure and formation energy", "method": {"name": "r²SCAN", "program": "our DFT code", "known_error": "On alloys and other crystals with few anions or none in our tests, it missed measured formation enthalpies by 0.05 eV per atom and volumes by 1.5% on average. Its competing phases and elements may have used any of our builds. Put on one zero, their energies agreed within 0.13 meV per atom in nine of ten, but about one magnetic run in fifty ended in another state."}, "notes": ["A learned potential took the relaxation's first steps, and DFT finished it. No distortion of lower symmetry was looked for, except any that an order of spins or orbitals brings, so the crystal may be unstable against one.", "The values with spin–orbit coupling rest on a further run, with no atom moved. All the others leave it out. In our tests on six compounds, our DFT code and VASP differed by 0.01 eV per atom on average in the coupling's effect on the formation energy.", "The hull is built from a list of measured and predicted phases of these elements, in the same method. Most of those were relaxed by a learned potential and then loosely by DFT, which in a few left the potential's cell as it was.", "In our tests the cohesive energies of 22 transition metals missed by 0.4 eV per atom on average, and a compound carries its elements' errors in proportion.", "The states at the Fermi level are averaged over about 0.1 eV.", "A label such as Ir1 counts that element's sites, in the structure's order.", "The formation energy is relative to hcp Sc (ferromagnetic in r²SCAN, unlike the real metal; the moments lower that metal by about 40 meV per Sc atom), fcc Ir, grey Sn and diamond Si.", "Our list of phases has no other structure of this formula, so none was compared.", "r²SCAN puts grey tin, the reference for Sn, about 0.1 eV per atom too far below white tin, the metal (against the real difference in Mehl et al., arXiv:2010.07168). So a metal's formation energy can be about 0.1 eV too high for each Sn atom, as our fit to measured intermetallics also finds, with a wide scatter. That changes its energy above the hull only where elemental Sn is a competing phase."], "structure": {"cell": {"a": 9.424, "c": 3.543}, "sites": [["Sc", "4g", 0.1741, 0.6741, 0], ["Ir", "2c", 0, 0.5, 0.5], ["Ir", "8j", 0.0714, 0.2133, 0.5], ["Sn", "2a", 0, 0, 0], ["Si", "4g", 0.3759, 0.8759, 0]], "relaxed_in": "r²SCAN", "before_relaxation": {"source": "a calculated one from the Alexandria database", "space_group": "P4/mbm", "cell": {"a": 9.465, "c": 3.582}, "sites": [["Sc", "4g", 0.1742, 0.6742, 0], ["Ir", "2c", 0, 0.5, 0.5], ["Ir", "8j", 0.0709, 0.2131, 0.5], ["Sn", "2a", 0, 0, 0], ["Si", "4g", 0.3759, 0.8759, 0]]}}, "values": {"formation_energy_eV_per_atom": -0.894, "energy_above_hull_meV_per_atom": 23, "cohesive_energy_eV_per_atom": 6.52, "band_gap_eV": 0.0, "states_at_fermi_level_per_eV_per_atom": 0.26, "unenhanced_sommerfeld_coefficient_mJ_per_K2_per_mol_of_atoms": 0.61, "density_g_per_cm3": 12.94, "volume_Å3_per_atom": 15.73, "magnetic_order": "none", "formation_energy_with_spin_orbit_eV_per_atom": -0.869, "band_gap_with_spin_orbit_eV": 0.0, "states_at_fermi_level_with_spin_orbit_per_eV_per_atom": 0.26, "dimensions_of_bonding": 3, "is_polar": false, "nearest_neighbours_Å": {"Ir–Si": 2.39, "Sc–Si": 2.69, "Ir–Sn": 2.76}, "neighbours": {"Sc": "3 Si (1 at 2.69 and 2 at 2.85 Å), 10 Ir (2 at 2.92, 4 at 3.00 and 4 at 3.10 Å), 2 Sn at 3.48 Å and 2 Sc at 3.54 Å", "Ir1": "4 Si at 2.42 Å, 4 Ir at 2.78 Å and 4 Sc at 2.92 Å", "Ir2": "2 Si at 2.39 Å (95° apart), 2 Sn at 2.76 Å, 4 Ir (1 at 2.78, 1 at 2.87 and 2 at 3.00 Å) and 4 Sc (2 at 3.00 and 2 at 3.10 Å)", "Sn": "8 Ir at 2.76 Å [cube]", "Si": "6 Ir (4 at 2.39 and 2 at 2.42 Å) and 3 Sc (1 at 2.69 and 2 at 2.85 Å)"}, "shortest_distances_of_other_pairs_Å": {"Si–Si": 3.31, "Sn–Sn": 3.54, "Sn–Si": 3.73}, "lowest_mixture_of_other_formulas": [{"formula": "Sc5Ir19Si12", "space_group": "P-62m", "share_of_atoms": 0.525, "formation_energy_eV_per_atom": -0.964, "structure_is_by_analogy": true}, {"formula": "Sc2Ir3Sn2", "space_group": "R3m", "share_of_atoms": 0.321, "formation_energy_eV_per_atom": -0.841, "structure_is_by_analogy": true}, {"formula": "Sc3Ir7Si4", "space_group": "C2/m", "share_of_atoms": 0.087, "formation_energy_eV_per_atom": -1.044, "structure_is_by_analogy": true}, {"formula": "Sc2Ir5Sn", "space_group": "Pbam", "share_of_atoms": 0.067, "formation_energy_eV_per_atom": -0.736, "structure_is_by_analogy": true}], "energy_above_that_mixture_meV_per_atom": 23}, "notes_on_the_results": {"notes": ["The relaxed crystal is itself among the listed phases, one from Alexandria.", "No lower state came from starting with parallel spins."]}, "run_times": {"relaxation_and_ground_state": ["The learned potential PET-MAD, first guess at the structure, which DFT may not use (20 atoms): 13 s on 4 vCPUs (Intel Xeon).", "Our DFT code, r²SCAN single point, 4 runs (20 atoms): from 24 s (108 k-points, light settings) to 51 s (108 k-points, spin-polarised, light settings) on 4 vCPUs (Intel Xeon), summing to 2.7 min.", "Our DFT code, r²SCAN single point (20 atoms, 288 k-points): 25 s on 16 vCPUs (Intel Xeon).", "Our DFT code, r²SCAN relaxation, 2 runs (20 atoms): 32 s (288 k-points, 4 steps) and 35 s (112 k-points, 5 steps) on 16 vCPUs (Intel Xeon).", "Our DFT code, r²SCAN single point with band energies (20 atoms, 144 k-points, bands at 84 k-points): 39 s on 16 vCPUs (Intel Xeon).", "Our DFT code, r²SCAN single point with density of states (20 atoms, 72 k-points, 576-point k-mesh for the density of states): 29 s on 16 vCPUs (Intel Xeon).", "Our DFT code, r²SCAN+SOC single point with density of states (20 atoms, 72 k-points, 576-point k-mesh for the density of states): 73 s on 16 vCPUs (Intel Xeon).", "Together these used 74 vCPU-minutes."]}}